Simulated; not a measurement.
{"step": "Ni(CH2CHCH2)(Cp)* → Ni(Cp)* + CH2CHCH2*", "covered_by": "N(CH3)2*, 3 in the cell, or 2.6 a nm²", "abbreviations": {"Cp": "cyclopentadienyl, C5H5"}, "face": "NiSi(111)", "about": "Part of a network of reactions for the thermal atomic layer deposition of NiSi on itself. The slab was cut from the crystal at rev-vdW-DF2's lattice (a = 5.156, b = 3.364, c = 5.600 Å), and is 8.2 Å thick, with its lowest 57% of atoms held and Ni and Si outermost. In rev-vdW-DF2 it had the lowest surface energy, by only 1 to 3%, of 39 endings of 9 low-index faces that aren't polar, each in its smallest cell, at chemical potentials midway between those of the film's equilibria with its two neighbouring solids. In rev-vdW-DF2's tests of this slab with Cl, CO and an adatom, a finer k-mesh than the energies' moved an energy of adsorption by up to 0.01 eV (0.8%), a wider cell (where the site was the same) by 0.009 eV (0.7%), and more held layers by 0.03 eV (2.3%), where the percentages are of those energies' mean size.", "method": "Plane-wave PAW DFT in our DFT code. rev-vdW-DF2 made the structures and vibrations, from starts that learned potentials proposed, and r²SCAN+rVV10, optB88-vdW and RPBE are single points on those structures. optB88-vdW is close kin to rev-vdW-DF2, so their agreement shows little. RPBE has no dispersion, so it binds large fragments too weakly, to the slab and to each other. A star marks what is adsorbed. Energies are electronic, with no zero-point energy unless they say so. PET-MAD ran with D3 dispersion. The slab is Ni42Si48, with its lowest 51 atoms held, in a cell of 1.16 nm² by 27.5 Å, with a dipole correction. Its k-mesh is 2×2 shifted for structures and 3×3 shifted for energies, which are extrapolated from a Gaussian smearing of 0.2 eV. Each energy had a search for lower electronic states. rev-vdW-DF2's also tested for a magnet, and the other methods have spin only where it found one. In a bond or a structure the slab's atoms are marked (s) and the layer's (l), and z is from the slab's highest atom under the layer alone. Atoms count as bonded within 1.22 times the sum of their covalent radii plus 0.1 Å, and hollows of different stacking aren't told apart. Wavenumbers are with the slab held still, so by the reduced mass the stretch of a bond to one of its atoms is too low, by up to about half where that atom is much the lighter. The layer is held still too, so the stretch of a heavy atom's bond to one of its light atoms can be several times too low. The layer's copies are spectators, and whatever the equation names is added to them. Every structure has that same count, which stay whole on the slab but are arranged anew, and its energy is taken against the layer alone, as its own search arranged it, which needn't be the lowest way. What is added can squeeze the spectators into the rest of a small cell, which can cost more than on a wide face at this coverage. Only a metal atom that is added, bare or in a complex, may bond to spectators, and not if one of its ligands is their like. Any other bond to one counts as another species, and so as another step. Whether such a layer would form, or last at a process's temperature, isn't tested here. Each reactant and product is at its lowest found, in a cell of its own with the whole layer. But Ni(CH2CHCH2)(Cp)* was sought by landing the free molecule, so a lower form may lie behind a barrier. A path may pass through such a form, and the values still count from the given one.", "the_layer_alone_in_rev-vdW-DF2": {"copies_by_their_bonds": {"N to 1 Si": 3}}, "search": "The learned potential PET-MAD began 32 scans, tried tops in 80 further arrangements of the spectators, and refined the lowest. A further search put DFT's top on the clean face among the spectators. DFT tried only the lowest few paths, and a lower one may exist. Moves between sites, of the spectators too, are taken to be faster than the step.", "known_errors": ["Against 15 barriers of small molecules on Ru, Rh, Ir and NiAl, derived from measurements (three are those of functionals that match molecular beams, one of them RPBE), the mean absolute error was 0.41 eV (46% of the mean size) in rev-vdW-DF2, 0.50 (55%) in r²SCAN+rVV10, 0.35 (39%) in optB88-vdW and 0.16 (18%) in RPBE. On average rev-vdW-DF2 put the 7 from the gas 0.56 eV (77%) too low, the 5 splittings on the surface 0.29 eV (31%) too low and the 3 recombinations 0.28 eV (22%) too high. In rev-vdW-DF2, 29 differences between them of over 0.2 eV (0.87 on average) were 58% off, and 86% had the right sign. So rev-vdW-DF2 missed our pass mark (0.2 eV and 25%, with differences under 50% off and 85% right in sign). RPBE met it. Trends between faces are barely tested. No measured case had a halogen, a precursor or a large ligand, or was on Mo or a silicide.", "In all 26 whole reactions that were checked against tabulated enthalpies (of metal halides, carbonyls and RuO₄), all four methods put the way from the gaseous precursor to the film too far uphill, by a mean 1.6 to 1.9 eV a molecule (47% to 57% of the mean size). Their spread doesn't show this error, and how it's shared among the steps is unknown.", "That check is of clean faces. Among spectators only two values were checked, water's binding among O on Ru and CO's barrier to burning among O on Rh (with 0.44 of a layer, against the measured 0.5), and the mean absolute error was 0.18 eV (20% of the mean size) in rev-vdW-DF2, 0.33 (37%) in r²SCAN+rVV10, 0.18 (21%) in optB88-vdW and 0.27 (30%) in RPBE. These are too few for a pass.", "A lower arrangement may exist. A fragment that is no step's reactant has seldom had such a start.", "Of 161 random states and tops on covered faces, a search twice as long from another seed found one lower by over 0.1 eV for 29 (18%), by 1.12 eV at most, and only a higher one for 25. It found one for 1 of the 2 that had none.", "In 14 random cases with no spin in the narrower cells, VASP's r²SCAN+rVV10 gave the saddles' heights over their two ends within 0.008 eV of this program's on average (1.0% of their mean size), and 0.04 eV at worst."], "outcome": "The top is a saddle that was converged on DFT's forces, with a negative curvature along its mode. DFT relaxations from its two sides gave the structures before and after it. Those could stop at 0.05 eV/Å, so either may be a shelf and no true minimum.", "top_above_the_reactants_eV": {"covered": {"r²SCAN+rVV10": 1.02, "optB88-vdW": 0.86, "RPBE": 0.79}, "clean": {"rev-vdW-DF2": 0.48, "r²SCAN+rVV10": 0.49, "optB88-vdW": 0.48, "RPBE": 0.43}}, "top_above_the_free_molecule_eV": {"covered": {"r²SCAN+rVV10": -0.42, "optB88-vdW": -0.6, "RPBE": 1.83, "signs": "differ, but only by RPBE's"}, "clean": {"rev-vdW-DF2": -1.44, "r²SCAN+rVV10": -1.66, "optB88-vdW": -1.56, "RPBE": -0.14}}, "rise_of_the_top_from_the_clean_face_eV": {"r²SCAN+rVV10": 1.24, "RPBE": 1.97, "signs": "agree"}, "rates": {"about": "By transition-state theory, at kT/h over the highest in free energy of the top and the two sides, with no tunnelling, diffusion or count of equivalent paths. Where two fragments meet, a constant is per site, and is to be multiplied by both coverages. The adsorbate's atoms vibrate harmonically on a rigid slab, with imaginary modes and those under 50 cm⁻¹ raised to that, which understates the entropy of what is loosely bound. They leave out the layer's own vibrations and the entropy of its arrangements. The products apart have no energy here, so no rise to them is counted.", "°C": [200, 300, 400], "forward": {"rev-vdW-DF2_zero_point_change_to_the_top_eV": -0.04, "rev-vdW-DF2_prefactor_over_the_top_at_300_°C_per_s": "1.7e+13", "log10_rate_constant_per_s": {"rev-vdW-DF2": [3.3, 5.1, 6.4], "r²SCAN+rVV10": [2.7, 4.6, 5.9], "optB88-vdW": [4.5, 6.0, 7.2], "RPBE": [5.2, 6.6, 7.7], "range": [2.5, 2.0, 1.8], "range_without_RPBE": [1.8, 1.4, 1.3]}}, "from_the_gas": {"about": "Of an ideal gas that is trapped at every collision, and then either leaves or takes this step, on 15 sites a nm². It assumes a free way to where the path begins, which may be a ready hole in the layer, so the real chance may be orders of magnitude lower.", "collisions_per_site_and_s_at_10_Pa": [6300.0, 5700.0, 5300.0], "log10_chance_per_collision_if_the_way_in_is_free": {"rev-vdW-DF2": [-1.9, -2.3, -2.6], "r²SCAN+rVV10": [-0.8, -1.4, -1.8], "optB88-vdW": [0.0, -0.2, -0.6], "RPBE": [-24.7, -21.1, -18.6], "range": [24.7, 20.9, 18.0], "range_without_RPBE": [1.9, 2.1, 2.0]}}}, "in_rev-vdW-DF2": {"apart": {"Ni(CH2CHCH2)(Cp)*": "Ni to 3 Si; C to 1 Si"}, "along_the_path": {"before": {"eV_against_the_top_on_the_structures_mesh": -0.48, "parting_Ni1–C7_Å": 2.12, "bonded": "Ni to 2 Ni and 1 Si; C to 1 Si"}, "top": {"eV_against_the_top_on_the_structures_mesh": 0.0, "parting_Ni1–C7_Å": 3.07, "bonded": "Ni to 2 Ni and 2 Si; C to 1 Si"}, "after": {"eV_against_the_top_on_the_structures_mesh": -0.35, "parting_Ni1–C7_Å": 4.37, "bonded": "Ni to 2 Ni and 1 Si; C to 1 Si"}}, "at_the_top": {"bonds_to_the_slab_Å": {"Ni1–Si(s)": [2.25, 2.83], "Ni1–Ni(s)": [2.41, 2.5], "C2–Si(s)": [1.91]}, "own_bonds_Å": {"C2–C5": 1.5, "C5–C7": 1.33, "C10–C12": 1.39, "C12–C14": 1.42, "Ni1–C16": 2.09, "C14–C16": 1.41, "Ni1–C18": 2.07, "C10–C18": 1.44, "C16–C18": 1.45}, "bader_charge_e": -0.86, "bader_charges_e": {"Ni1": 0.15, "C2": -0.65, "C5": -0.02, "C7": -0.07, "C10": -0.06, "C12": -0.04, "C14": -0.06, "C16": -0.15, "C18": -0.14}, "work_function_eV": {"the_layer_alone": 3.89, "with_it": 4.12}, "wavenumbers_cm-1": "45i 44 78 84 91 103 120 135 168 182 197 201 209 361 412 504 580 591 598 709 718 721 790 800 802 810 870 883 921 966 974 989 1018 1033 1040 1092 1105 1191 1228 1288 1295 1314 1353 1387 1397 1438 1637 2899 3000 3008 3013 3099 3110 3113 3125 3130 3156", "to_the_nearest_spectators_Å": ["H17–H(l) 2.39", "H3–C(l) 2.41", "H17–C(l) 2.50"], "structure_Å": "Ni1 0.00 0.00 1.41; C2 -2.08 -2.56 1.75; H3 -2.96 -3.21 1.83; H4 -2.47 -1.53 1.82; C5 -1.14 -2.82 2.88; H6 -1.61 -3.07 3.84; C7 0.19 -2.70 2.85; H8 0.73 -2.44 1.94; H9 0.79 -2.84 3.75; C10 -1.59 0.36 3.82; H11 -2.67 0.23 3.88; C12 -0.64 -0.22 4.66; H13 -0.84 -0.91 5.48; C14 0.65 0.19 4.23; H15 1.60 -0.11 4.68; C16 0.51 1.07 3.13; H17 1.29 1.72 2.75; C18 -0.91 1.17 2.85; H19 -1.39 1.99 2.32; Ni(s) 0.15 -1.27 -0.74; Si(s) 2.19 -0.51 -0.31; Si(s) -1.35 0.62 -0.27; Ni(s) 0.87 1.39 -0.36; Si(s) -1.46 -2.73 -0.05; H(l) 3.39 1.28 1.72; C(l) -4.10 -5.20 2.59; C(l) 1.10 4.21 2.55"}}, "notes": ["Ni(CH2CHCH2)(Cp)* is bound differently on the clean face (Ni to 1 Si; C to 1 Si), so the two faces' values are of unlike states.", "The two faces' tops are bound in unlike ways, so their difference includes a change of path.", "In RPBE the reactant lies above the free molecule at this structure, so barriers and rates from that state mean little there."], "doubts": ["The barrier to getting through the layer from the gas has no estimate here, and may be what limits this step."], "run_times": ["a search for a fragment's layers with the learned potential PET-MAD (162 atoms): 6,460 s on 16 vCPUs (AMD EPYC).", "anneals by molecular dynamics, and relaxations with a learned potential, and not DFT (117 atoms): 95 s on one shared H100.", "relaxations with a learned potential, and not DFT (117 atoms): 3 s on one shared H100.", "rev-vdW-DF2 relaxation of a slab in our DFT code, 5 runs (117 atoms): 111 to 395 s each on 16 vCPUs (AMD EPYC, Intel Xeon).", "rev-vdW-DF2 single point on a slab in our DFT code, with a search for lower electronic states, 4 runs (117 to 136 atoms): 119 to 1,025 s each on 16 vCPUs (AMD EPYC, Intel Xeon).", "a search for a fragment's poses with the learned potential PET-MAD (109 atoms): 1,691 s on 16 vCPUs (AMD EPYC).", "a search for a step's saddles with the learned potential PET-MAD, 3 runs (109 to 136 atoms): 2,326 to 5,875 s each on 16 vCPUs (AMD EPYC, Intel Xeon).", "a search for a fragment's poses among spectators with the learned potential PET-MAD (136 atoms): 1,820 s on 16 vCPUs (Intel Xeon).", "rev-vdW-DF2 search for a saddle and its ends in our DFT code, with the learned potential PET-MAD choosing the steps, 3 runs (136 atoms): 557 to 2,235 s each on 16 vCPUs (AMD EPYC, Intel Xeon).", "r²SCAN+rVV10 single point on a slab in our DFT code, with a search for lower electronic states, 2 runs (117 to 136 atoms): 160 to 339 s each on 16 vCPUs (AMD EPYC, Intel Xeon).", "optB88-vdW single point on a slab in our DFT code, with a search for lower electronic states, 2 runs (117 to 136 atoms): 54 to 79 s each on 16 vCPUs (AMD EPYC).", "RPBE single point on a slab in our DFT code, with a search for lower electronic states, 2 runs (117 to 136 atoms): 42 to 51 s each on 16 vCPUs (AMD EPYC).", "rev-vdW-DF2 force constants of an adsorbate by finite differences in our DFT code, 4 runs (136 atoms): 511 to 1,867 s each on 16 vCPUs (AMD EPYC, Intel Xeon)."]}